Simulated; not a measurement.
{"formula": "Ba3MgNb2O9", "space_group": "P-3m1", "property": "lattice thermal conductivity", "of": {"temperature_K": 300}, "method": {"name": "the phonons' Boltzmann equation with three-phonon, four-phonon and isotope scattering, and wave-like tunnelling between branches, on forces from r²SCAN", "program": "The DFT code, phono3py 4.13 and FourPhonon 1.3, with our own scripts for the force constants", "known_error": "In our test of r²SCAN near 300 K on 44 crystals that are bonded in three dimensions, it lay typically 13% above single crystals' measured values and 50% above polycrystals', and one in ten was off by a factor of 2."}, "notes": ["The conductivity is a mean over directions, for the perfect lattice as it is at 0 K, whether or not that survives to this temperature.", "The force constants were fitted to the forces in 84 randomly displaced supercells, with Born charges found by perturbation theory with r²SCAN.", "The strongest bonds set the cubic forces' share, which says little of a loosely held atom.", "The carriers' medians are weighted by the heat that each mode carries, and that of the free path needn't be the product of the other two. These medians follow whichever modes still carry the heat, so more scattering can raise them.", "Branches are counted from the lowest at each wavevector.", "The phonons' mesh has 567 wavevectors, and a listed mode's share of the heat is that of all its equivalent wavevectors together. The modes nearest Γ also stand for the longer waves that the mesh misses, so their shares, and those of the lowest frequencies, depend on the mesh.", "Tunnelling between branches is in the conductivity, and is left out of the shares of the heat and of the medians.", "The grains' walls are taken to scatter every phonon. The values by axis within one grain have the bulk crystal's tunnelling.", "An element's sites are numbered in the order in which the structure lists them.", "Wavevectors q are in the reciprocal axes of the conventional cell.", "The remaining notes are on the crystal's structure and ground state.", "In a wide-gap oxide of Ti, V, Nb, Ta, Mo or W, the gap in r²SCAN is typically 0 to 15% below the measured edge of absorption, by our tests."], "structure": {"cell": {"a": 5.785, "c": 7.1}, "sites": [["Ba", "1a", 0, 0, 0], ["Ba", "2d", "1/3", "2/3", 0.3331], ["Mg", "1b", 0, 0, 0.5], ["Nb", "2d", "1/3", "2/3", 0.8212], ["O", "3e", 0.5, 0, 0], ["O", "6i", 0.1718, 0.8282, 0.6745]], "relaxed_in": "r²SCAN", "starting_structure": "a measured one from the Crystallography Open Database"}, "values": {"conductivity_W_per_m_K": 5.2, "conductivity_by_axis_W_per_m_K": {"a": 5.3, "b": 5.3, "c": 4.8}, "isotopically_pure_conductivity_W_per_m_K": 5.2, "conductivity_in_100_nm_grains_W_per_m_K": 3.6, "conductivity_by_axis_within_one_100_nm_grain_W_per_m_K": {"a": 3.8, "b": 3.8, "c": 3.3}, "frequency_below_which_heat_is_carried_in_100_nm_grains_cm-1": {"50%": 87, "90%": 320}, "percent_of_heat_by_the_lowest_three_branches_in_100_nm_grains": 51, "lattice_thermal_diffusivity_mm2_per_s": 2.1, "isochoric_heat_capacity_MJ_per_m3_K": 2.45, "heat_carriers": {"median_free_path_nm": 34, "median_speed_km_per_s": 3.0, "median_lifetime_ps": 9.9, "percent_of_heat_capacity_that_carries_half_the_heat": 0.68}, "frequency_below_which_heat_is_carried_cm-1": {"50%": 62, "90%": 264}, "percent_of_heat_by_frequency_cm-1": {"0 to 50": 38, "50 to 100": 30, "100 to 150": 6, "150 to 200": 10, "200 to 250": 5, "250 to 300": 3, "300 to 350": 3, "over 350": 5}, "percent_of_heat_by_branch": {"1": 17, "2": 24, "3": 25, "4": 1, "5": 1, "6": 1, "7 to 45": 31}, "modes_that_carry_the_most_heat": [{"branch": 3, "at": "q = (1/9, 0, 0)", "equivalent_wavevectors": 6, "frequency_cm-1": 47, "speed_km_per_s": 6.1, "lifetime_ps": 28, "percent_of_heat": 8.9}, {"branch": 3, "at": "q = (0, 0, 1/7)", "equivalent_wavevectors": 2, "frequency_cm-1": 44, "speed_km_per_s": 6.3, "lifetime_ps": 43, "percent_of_heat": 4.7}, {"branch": 2, "at": "q = (1/9, 0, 0)", "equivalent_wavevectors": 6, "frequency_cm-1": 28, "speed_km_per_s": 3.6, "lifetime_ps": 39, "percent_of_heat": 4.3}, {"branch": 3, "at": "q = (1/9, 0, 1/7)", "equivalent_wavevectors": 6, "frequency_cm-1": 62, "speed_km_per_s": 5.6, "lifetime_ps": 16, "percent_of_heat": 3.7}, {"branch": 2, "at": "q = (0, 1/9, 1/7)", "equivalent_wavevectors": 6, "frequency_cm-1": 39, "speed_km_per_s": 3.5, "lifetime_ps": 38, "percent_of_heat": 3.3}, {"branch": 1, "at": "q = (0, 1/9, 1/7)", "equivalent_wavevectors": 6, "frequency_cm-1": 38, "speed_km_per_s": 3.5, "lifetime_ps": 36, "percent_of_heat": 3.1}, {"branch": 2, "at": "q = (1/9, 0, 1/7)", "equivalent_wavevectors": 6, "frequency_cm-1": 38, "speed_km_per_s": 3.6, "lifetime_ps": 33, "percent_of_heat": 3.1}, {"branch": 1, "at": "q = (1/9, 0, 0)", "equivalent_wavevectors": 6, "frequency_cm-1": 26, "speed_km_per_s": 3.4, "lifetime_ps": 27, "percent_of_heat": 2.7}], "heat_capacity_weighted_anharmonic_linewidth_percent_of_frequency": 2.1, "cubic_forces_at_classical_thermal_displacements_percent_of_harmonic": 14, "four_phonon_percent_of_heat_carrying_phonons_scattering": 6, "tunnelling_percent_of_conductivity": 10}, "ground_state": {"method": "r²SCAN", "program": "dft", "energy_above_hull_meV_per_atom": 0, "magnetic_order": "none"}, "notes_on_the_results": {"notes": ["The conductivity would be 6% higher without four-phonon scattering, and unchanged in the relaxation-time approximation.", "Our own correction for the longest sound waves, which phono3py's mesh samples poorly, gives 14% of the conductivity.", "Tunnelling isn't calculated again for the mean values without four-phonon scattering, with one isotope of each element and in grains, but is held at 0.53 W/(m K).", "By the fitted force constants, the lowest optical mode at Γ is 100 cm⁻¹, moving the atoms mostly along c, with 95% of its kinetic energy on Ba (70% on Ba1 and 25% on Ba2); and the lowest mode of the waves that double the cell, at A, is 64 cm⁻¹, moving the atoms mostly perpendicular to c, with 66% of its kinetic energy on Ba (37% on Ba1 and 29% on Ba2), 24% on Nb and 10% on O.", "A separate calculation of its harmonic spectrum, by frozen waves, found no imaginary mode at its own wavevectors."]}, "run_times": {"this_property": ["Drawing of randomly displaced supercells: 2 s on 4 vCPUs (AMD EPYC).", "r²SCAN single point, 72 runs: from 8 s (60 atoms, 6 k-points) to 23 s (75 atoms, 9 k-points) on 16 vCPUs (AMD EPYC), summing to 15 min.", "r²SCAN single point, 16 runs (45 atoms): from 16 s to 24 s (both of those: 2×2×2 k-mesh) on 4 vCPUs (AMD EPYC), summing to 5.5 min.", "r²SCAN DFPT permittivity and Born charges with their ground state (15 atoms, 4×4×4 k-mesh, further k-points of its own for the field's response): 16 s on 16 vCPUs (AMD EPYC).", "phono3py and FourPhonon, phonon Boltzmann transport with three-phonon scattering and randomly sampled four-phonon processes, after a fit of force constants to given forces (15 atoms, 567 three-phonon q-points): 3.8 min on 16 vCPUs (Intel Xeon).", "Together these used 5.5 vCPU-hours."]}}